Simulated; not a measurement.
{"material": "amorphous SiO₂/largely crystalline HfO₂ with an oxide layer of 75% La and 25% Ga", "family": "dipole layers between amorphous silica and largely crystalline hafnia", "design": {"dopant": "La", "codopant": "Ga", "share": 25}, "added_cations_1e14_per_cm2": {"Ga": 1.81, "La": 5.44}, "method": "Learned potentials made this structure. NEP89 quenched the two films, and PET-MAD relaxed them, and then, with every mass set to 25 u, melted the middle of the stack at 5000 K, held it at 3200 K for 4.5 ps, cooled it to 1400 K in 9 ps and then to 100 K, and relaxed it. r²SCAN at 500 eV (PAW, Γ point, dipole correction) then relaxed it for up to 12 steps, towards 0.12 eV/Å. Atoms tagged 0 stayed where the potentials put them, and those tagged 2 moved as one body. The undoped stacks' and crystalline oxides' values were calculated beforehand in the DFT code, with the same PAW files. A threshold shift is the vacuum step of a blank, which is the same stack with a layer of HfO₂, less this stack's.", "check_against_measurements": "This method missed its check: for six elements, differences between mean shifts were 0.32 V off, where 0.25 was allowed and predicting no change gives 0.44. That supports a large change's direction, and not its size. The other quantities are unchecked. No measured shift was compared for Ga.", "limits": "There is no silicon channel, gate metal or fixed charge, and the layer was put at the interface by hand. The potentials have no explicit long-range electrostatics. PET-MAD's energies favour large dipoles more than r²SCAN's do, so it probably exaggerates differences between layers. The slab's free faces can set its gap. The melt's height is fixed by an assumed volume for each oxide, which the added thickness mostly repeats.", "note": "This is one small glass. Its step scatters from glass to glass by 0.6 to 1.2 V, depending on the layer, so only the mean of many is a prediction. A state's shares are as the DFT code divides it among the atoms, and another division would give other shares.", "zero_of_the_shifts": "The blank only adds HfO₂ to HfO₂, which should shift nothing, yet its vacuum step lies 0.26 ± 0.05 V from that of the stack with no layer, for an unknown cause. So the zero of these shifts is unsure by about that much, and those from the blank were mostly more negative than the measured ones.", "threshold_shift_of_all_cells_V": {"mean": -0.557, "standard_error": 0.062, "cells": 128, "mean_from_the_stack_with_no_layer": -0.292}, "r2SCAN": {"vacuum_step_hafnia_less_silica_eV": -0.313, "slab_gap_eV": 4.103, "highest_filled_state_shares": {"Si": 0.0, "O": 0.95, "Hf": 0.04, "La": 0.0, "Ga": 0.0}, "lowest_empty_state_shares": {"Si": 0.04, "O": 0.5, "Hf": 0.23, "La": 0.19, "Ga": 0.05}, "threshold_shift_V": -1.604, "largest_force_left_eV_per_angstrom": 0.132, "dopants": {"Ga": {"effective_coordination_number": 3.64, "oxygen_bond_angstrom": 1.841, "share_of_its_oxygens_on_Si": 0.5, "share_of_its_oxygens_on_Hf": 0.5}, "La": {"effective_coordination_number": 5.29, "oxygen_bond_angstrom": 2.436, "share_of_its_oxygens_on_Si": 0.17, "share_of_its_oxygens_on_Hf": 0.83}}, "Si_O_Si_bridges": 45, "oxygens_on_one_Si": 6, "O_O_bonds": 0}, "structure_from_the_learned_potentials": {"cell_angstrom": [10.5, 10.5, 29.0], "elements": "Si Si O O Si O Si O O O O O Si O O O Si O O O O Si O O Si O O O O O Si O O O O O O Si O O Si O O O Si O O O O O O Si O Si O O O Si O Si Si O Si Si Si Si Si O Si O Si O O O O Hf O Hf O O Hf O O Hf Hf Hf O Hf Hf O Hf O O O O O O O O Hf Hf O O O Hf Hf O Hf O O O O O Hf O O Hf Hf O O O Hf O O O O O Hf O O O Hf Hf O O O O Hf Hf Hf O O O O La O Ga O Ga O O La La O O O O O O O La La O La", "tags": "11101100101010010100111100111001100011101110011100100000011110100000011022212222111112112111122221212221221222112112221111211121112221221121212111111111111111111111", "positions_angstrom": [[9.07, 6.914, 11.415], [0.6, 4.573, 11.424], [9.42, 7.552, 9.957], [8.092, 8.083, 7.649], [0.232, 2.864, 8.96], [7.511, 6.265, 11.261], [3.524, 4.917, 7.674], [3.116, 3.634, 6.73], [1.961, 10.056, 10.58], [4.098, 6.416, 5.182], [3.929, 2.986, 11.109], [0.769, 2.7, 5.753], [1.829, 10.34, 12.192], [2.774, 8.664, 6.152], [2.64, 6.227, 7.315], [7.241, 1.288, 9.883], [5.498, 5.743, 5.815], [5.774, 1.671, 12.171], [1.29, 6.825, 5.227], [4.812, 10.078, 5.746], [3.6, 8.185, 9.941], [4.712, 3.578, 9.819], [1.841, 5.268, 12.15], [4.354, 0.316, 10.502], [6.309, 0.128, 5.941], [5.06, 5.32, 7.321], [6.714, 7.9, 13.671], [4.737, 6.287, 11.776], [3.568, 4.558, 9.228], [6.863, 2.955, 7.384], [2.055, 2.389, 6.709], [5.102, 2.307, 8.898], [5.404, 8.725, 11.599], [10.346, 6.828, 7.568], [1.585, 2.335, 8.268], [8.13, 5.674, 8.662], [10.196, 1.772, 10.033], [7.179, 1.096, 11.537], [5.051, 9.927, 14.047], [6.619, 6.899, 5.758], [10.064, 1.812, 11.643], [0.603, 4.197, 9.833], [5.846, 6.984, 9.501], [3.594, 10.123, 8.182], [2.75, 7.057, 5.921], [5.174, 6.134, 16.222], [6.137, 4.362, 10.047], [7.277, 10.177, 12.351], [6.418, 1.572, 5.181], [9.166, 7.465, 5.327], [8.512, 1.869, 12.056], [3.431, 10.082, 6.575], [10.021, 4.987, 5.816], [7.791, 7.989, 6.041], [2.642, 0.963, 6.211], [6.151, 4.342, 5.207], [6.517, 0.387, 7.526], [4.847, 7.499, 10.712], [9.233, 7.997, 12.526], [3.352, 9.781, 9.744], [4.251, 1.485, 11.607], [9.66, 3.036, 7.736], [6.88, 5.764, 9.761], [9.029, 7.041, 8.488], [10.364, 6.546, 5.957], [6.956, 3.012, 5.751], [6.589, 1.735, 8.411], [8.534, 3.008, 5.354], [9.867, 3.431, 6.162], [9.842, 5.531, 11.678], [6.051, 9.242, 12.99], [7.341, 9.453, 5.488], [6.132, 7.37, 23.812], [8.524, 9.119, 21.805], [3.324, 0.369, 23.76], [6.934, 5.121, 15.857], [5.803, 2.12, 22.001], [9.941, 0.366, 22.291], [6.131, 0.37, 23.813], [3.275, 9.12, 21.803], [8.33, 5.727, 19.614], [2.016, 3.102, 18.965], [1.976, 9.225, 13.291], [3.414, 1.902, 19.536], [9.139, 2.317, 19.694], [7.276, 9.119, 23.39], [7.049, 7.308, 19.309], [6.136, 3.287, 18.629], [4.69, 7.37, 22.286], [10.074, 4.066, 20.18], [0.296, 7.668, 18.271], [6.547, 4.916, 13.944], [8.95, 3.878, 15.881], [5.803, 5.619, 22.0], [3.274, 2.12, 21.804], [0.882, 0.366, 23.816], [3.274, 5.623, 21.804], [10.262, 1.027, 15.599], [8.572, 3.87, 23.765], [5.254, 6.783, 18.347], [2.027, 5.616, 23.391], [6.131, 3.87, 23.814], [0.552, 9.118, 22.003], [4.692, 1.918, 17.99], [7.277, 5.619, 23.391], [2.027, 2.117, 23.391], [9.654, 7.372, 20.098], [7.276, 2.118, 23.391], [0.882, 3.867, 23.819], [3.322, 3.869, 23.759], [3.044, 6.538, 14.708], [7.576, 1.724, 18.451], [8.524, 2.12, 21.806], [3.225, 5.171, 16.233], [10.095, 1.864, 17.949], [3.324, 7.37, 23.762], [9.94, 7.367, 22.291], [4.691, 3.87, 22.286], [4.521, 0.195, 20.195], [3.606, 3.362, 15.502], [4.683, 3.532, 20.087], [10.172, 5.466, 16.069], [0.552, 5.617, 22.004], [0.145, 6.84, 14.59], [2.465, 0.634, 16.004], [4.483, 7.401, 20.146], [0.551, 2.118, 22.006], [8.555, 1.93, 16.505], [1.412, 5.992, 17.185], [3.821, 5.353, 18.195], [0.884, 7.367, 23.816], [2.028, 9.116, 23.39], [9.94, 3.867, 22.292], [7.604, 3.791, 19.92], [8.573, 7.37, 23.765], [8.573, 0.368, 23.763], [7.367, 0.599, 15.715], [3.383, 9.074, 19.579], [4.691, 0.371, 22.288], [0.833, 0.244, 17.302], [5.802, 9.12, 22.0], [9.611, 0.447, 20.245], [8.524, 5.621, 21.806], [8.37, 6.567, 15.752], [5.145, 1.45, 15.754], [0.376, 0.615, 12.386], [1.572, 5.988, 13.796], [9.684, 9.356, 17.956], [6.196, 6.264, 12.88], [4.316, 8.526, 17.787], [9.588, 5.945, 18.018], [9.048, 8.558, 14.642], [3.158, 8.802, 15.36], [1.224, 8.799, 16.717], [6.563, 3.173, 16.487], [1.233, 4.493, 15.029], [2.971, 1.08, 12.568], [6.735, 5.212, 18.076], [2.191, 0.191, 18.867], [1.811, 7.768, 19.475], [1.963, 5.147, 19.707], [1.592, 2.254, 14.586], [0.316, 3.145, 12.222], [7.989, 9.434, 19.563]]}, "structure_after_r2SCAN": {"cell_angstrom": [10.5, 10.5, 29.0], "elements": "Si Si O O Si O Si O O O O O Si O O O Si O O O O Si O O Si O O O O O Si O O O O O O Si O O Si O O O Si O O O O O O Si O Si O O O Si O Si Si O Si Si Si Si Si O Si O Si O O O O Hf O Hf O O Hf O O Hf Hf Hf O Hf Hf O Hf O O O O O O O O Hf Hf O O O Hf Hf O Hf O O O O O Hf O O Hf Hf O O O Hf O O O O O Hf O O O Hf Hf O O O O Hf Hf Hf O O O O La O Ga O Ga O O La La O O O O O O O La La O La", "tags": "11101100101010010100111100111001100011101110011100100000011110100000011022212222111112112111122221212221221222112112221111211121112221221121212111111111111111111111", "positions_angstrom": [[9.095, 6.905, 11.415], [0.657, 4.656, 11.297], [9.452, 7.535, 9.947], [8.092, 8.083, 7.649], [0.232, 2.869, 8.946], [7.535, 6.277, 11.202], [3.524, 4.917, 7.674], [3.116, 3.634, 6.73], [2.037, 10.134, 10.53], [4.098, 6.416, 5.182], [4.032, 2.946, 11.135], [0.769, 2.7, 5.753], [1.954, 10.338, 12.15], [2.774, 8.664, 6.152], [2.64, 6.227, 7.315], [7.348, 1.379, 9.832], [5.498, 5.743, 5.815], [5.946, 1.665, 12.146], [1.29, 6.825, 5.227], [4.812, 10.078, 5.746], [3.648, 8.206, 9.946], [4.739, 3.561, 9.817], [1.96, 5.455, 11.731], [4.485, 0.28, 10.494], [6.309, 0.128, 5.941], [5.06, 5.32, 7.321], [6.753, 7.805, 13.537], [4.74, 6.333, 11.697], [3.58, 4.518, 9.219], [6.863, 2.955, 7.384], [2.055, 2.389, 6.709], [5.101, 2.278, 8.892], [5.747, 8.67, 11.303], [10.346, 6.828, 7.568], [1.585, 2.335, 8.268], [8.13, 5.674, 8.662], [10.269, 1.766, 10.033], [7.361, 1.14, 11.468], [5.337, 9.954, 13.676], [6.619, 6.899, 5.758], [10.222, 1.879, 11.646], [0.537, 4.263, 9.715], [5.828, 6.878, 9.368], [3.594, 10.123, 8.182], [2.75, 7.057, 5.921], [5.804, 5.924, 15.757], [6.168, 4.324, 10.036], [7.53, 10.16, 12.11], [6.418, 1.572, 5.181], [9.166, 7.465, 5.327], [8.66, 1.933, 12.056], [3.431, 10.082, 6.575], [10.021, 4.987, 5.816], [7.791, 7.989, 6.041], [2.642, 0.963, 6.211], [6.151, 4.342, 5.207], [6.517, 0.387, 7.526], [4.935, 7.485, 10.595], [9.315, 7.993, 12.513], [3.428, 9.796, 9.743], [4.41, 1.446, 11.602], [9.66, 3.036, 7.736], [6.901, 5.731, 9.748], [9.029, 7.041, 8.488], [10.364, 6.546, 5.957], [6.956, 3.012, 5.751], [6.589, 1.735, 8.411], [8.534, 3.008, 5.354], [9.867, 3.431, 6.162], [9.86, 5.512, 11.689], [6.367, 9.154, 12.712], [7.341, 9.453, 5.488], [7.03, 6.93, 23.302], [9.423, 8.679, 21.295], [4.223, -0.071, 23.25], [7.386, 4.774, 15.35], [6.701, 1.68, 21.491], [10.84, -0.074, 21.78], [7.03, -0.07, 23.302], [4.173, 8.68, 21.293], [9.089, 5.36, 19.127], [2.888, 2.639, 18.456], [2.142, 9.128, 13.14], [4.269, 1.46, 19.067], [10.004, 1.919, 19.188], [8.174, 8.679, 22.88], [7.85, 6.937, 18.763], [6.968, 2.865, 18.148], [5.588, 6.93, 21.775], [10.968, 3.614, 19.684], [1.077, 7.186, 17.832], [6.694, 4.646, 13.516], [10.174, 3.146, 15.243], [6.701, 5.179, 21.49], [4.172, 1.681, 21.293], [1.781, -0.074, 23.306], [4.172, 5.183, 21.293], [10.798, 0.222, 15.304], [9.471, 3.43, 23.254], [5.985, 6.44, 17.861], [2.926, 5.177, 22.88], [7.03, 3.431, 23.304], [1.451, 8.678, 21.492], [5.538, 1.517, 17.491], [8.175, 5.179, 22.88], [2.926, 1.677, 22.88], [10.479, 6.881, 19.613], [8.175, 1.678, 22.881], [1.78, 3.428, 23.308], [4.221, 3.429, 23.248], [3.723, 6.417, 14.271], [8.4, 1.245, 17.987], [9.422, 1.68, 21.296], [3.828, 4.967, 15.772], [10.912, 1.579, 17.406], [4.222, 6.93, 23.251], [10.838, 6.927, 21.78], [5.589, 3.43, 21.776], [5.416, -0.252, 19.682], [4.212, 3.121, 15.188], [5.553, 3.118, 19.589], [10.77, 5.088, 15.561], [1.45, 5.177, 21.494], [0.79, 6.762, 14.455], [3.011, 0.422, 15.803], [5.312, 6.993, 19.67], [1.45, 1.678, 21.495], [9.247, 1.427, 16.038], [2.053, 5.573, 16.799], [4.505, 5.064, 17.697], [1.782, 6.927, 23.305], [2.927, 8.676, 22.879], [10.838, 3.427, 21.781], [8.476, 3.389, 19.364], [9.471, 6.93, 23.255], [9.472, -0.072, 23.253], [8.067, 0.055, 15.253], [4.14, 8.649, 19.132], [5.59, -0.069, 21.777], [1.543, -0.153, 17.114], [6.7, 8.68, 21.49], [10.537, 0.02, 19.658], [9.422, 5.181, 21.295], [8.928, 5.934, 15.162], [5.704, 1.301, 15.219], [0.546, 0.682, 12.395], [2.143, 6.022, 13.431], [10.298, 8.794, 17.388], [6.162, 6.188, 12.837], [5.062, 8.191, 17.34], [10.194, 5.538, 17.474], [9.641, 8.63, 14.636], [3.749, 8.644, 15.004], [2.141, 8.469, 16.6], [7.479, 2.773, 15.939], [1.995, 4.414, 14.516], [3.138, 1.023, 12.565], [7.344, 4.792, 17.572], [2.97, -0.195, 18.616], [2.595, 7.297, 19.066], [2.806, 4.689, 19.268], [1.89, 2.098, 14.57], [0.516, 3.22, 12.118], [8.708, 9.077, 19.089]]}, "run_times": ["melt and quench of 2 cells with the learned potential PET-MAD, 64 runs (164 atoms): 2,234 to 7,259 s each on 4 vCPUs (AMD EPYC, Intel Xeon).", "r²SCAN relaxation, 128 runs (164 atoms): 120 to 1,363 s each on 16 vCPUs (AMD EPYC, Intel Xeon).", "HSE06 single point, 4 runs (164 atoms): 431 to 812 s each on 16 vCPUs (AMD EPYC, Intel Xeon)."]}